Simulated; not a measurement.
{"material": "amorphous Tb₀.₈B₀.₂O₁.₅ on 4H-SiC", "family": "amorphous insulators on GaN and silicon carbide", "design": {"channel": "4H-SiC", "host": "Tb", "guest": "B", "share": 0.2, "nitrogen": 0}, "what": "one periodic stack of amorphous Tb₀.₈B₀.₂O₁.₅ and 4H-SiC(0001), with two interfaces", "formula": "Tb32B8C120H24O72Si120", "method": "Quenched from the melt with the learned potential PET-MAD, and partly relaxed in r²SCAN (our DFT code) with the channel's inner planes held. The barriers use this stack's line-up, HSE06 edges for the channel, and dielectric-dependent PBE0 edges for the vibrating glass. The channel is two mirrored halves, whose backs are capped with hydrogen and face each other across a gap.", "check_against_measurements": {"summary": "Barriers for holes were compared with 18 photoemission values from three groups, mostly of simple oxides on GaN. A change of insulator within one group's values was 0.63 eV off, against 1.03 eV for predicting no change, but among the metal oxides alone it was hardly better than predicting no change. Barriers for electrons failed the same check (1.6 eV off, no better than no change), and oxynitrides, the interface's own dipole and the other properties are unchecked.", "properties": {"barrier for holes": {"bar": "missed, with an error in a change of 0.63 eV, where 0.5 was allowed and predicting no change gives 1.03", "least_change_taken_as_resolved": "0.65 eV"}}, "failed": {"barrier for electrons": "an error in a change of 1.63 eV, against a bar of 0.50 and 1.60 for predicting no change"}}, "known_limit": "Against 12 measured cases on GaN and SiC, ten of this method's conduction edges were within about 0.8 eV, as often high as low. MgO's was about 3 eV too low, and that of an oxide of Al and Ti 1.5 eV too high. So a change in the barrier for electrons between insulators was no better than predicting none. Where our DFT code holds a lanthanide's 4f shell in the core, it uses pslibrary's PAW files with an added f projector. That projector was set by agreement with VASP, so a repeat in VASP isn't wholly independent.", "caveats": ["The learned potential treated Tb as Y. DFT has Tb with its 4f shell in the core, so the edges leave out any 4f levels.", "By our own rule, a cell is partly crystallised if its cations' strongest Bragg peak is over half a perfect crystal's. Glassy ones have 0.15 to 0.4 of it, and some lie between.", "The hybrid's gaps of these glasses can miss those of real films by about 2 eV either way. Silica's is 9.9 eV against a measured 8.9 (Afanas'ev and Stesmans, 2000), and MgO's barriers on GaN are 2.3 eV for holes and 0.1 for electrons, against a measured 1.2 and 2.8 (Supardan and colleagues, 2019)."], "quench_ps": 13.8, "partly_crystallised": false, "strongest_bragg_peak_of_the_cations": 0.234, "barriers_ev": {"electrons": 0.325, "holes": 2.43}, "r2scan_gap_at_one_k_point_ev": 2.697, "largest_force_left_ev_angstrom": 0.073, "structure_from_learned_potential": {"lattice_angstrom": [[9.228, 5.328, 0.0], [-9.228, 5.328, 0.0], [0.0, 0.0, 45.073]], "sites_fractional": [["Si", 0.0042, 0.5089, 0.6099], ["Si", 0.1725, 0.8438, 0.6063], ["Si", 0.9994, 0.9999, 0.609], ["Si", 0.1705, 0.3404, 0.608], ["Si", 0.3364, 0.6768, 0.6075], ["Si", 0.3329, 0.169, 0.6055], ["Si", 0.5002, 0.503, 0.6089], ["Si", 0.6644, 0.844, 0.6097], ["Si", 0.4971, 0.0071, 0.6071], ["Si", 0.6686, 0.3385, 0.6089], ["Si", 0.8347, 0.6718, 0.6097], ["Si", 0.8392, 0.1721, 0.611], ["C", 0.1675, 0.673, 0.5942], ["C", 0.3346, 0.0059, 0.5915], ["C", 0.1658, 0.1701, 0.5942], ["C", 0.3361, 0.5069, 0.5943], ["C", 0.5009, 0.842, 0.5937], ["C", 0.5012, 0.3373, 0.5941], ["C", 0.6674, 0.6734, 0.5959], ["C", 0.835, 0.0049, 0.5952], ["C", 0.6702, 0.171, 0.5956], ["C", 0.8357, 0.5054, 0.5952], ["C", 0.0009, 0.8355, 0.5943], ["C", 0.0024, 0.3402, 0.5953], ["Si", 0.1662, 0.6672, 0.5522], ["Si", 0.3336, 0.0006, 0.5508], ["Si", 0.1659, 0.1671, 0.5522], ["Si", 0.3339, 0.5012, 0.5523], ["Si", 0.5005, 0.8349, 0.5521], ["Si", 0.5005, 0.3342, 0.5522], ["Si", 0.6669, 0.6681, 0.5531], ["Si", 0.8334, 0.0009, 0.5529], ["Si", 0.6678, 0.1673, 0.5529], ["Si", 0.834, 0.501, 0.5528], ["Si", 0.9996, 0.8333, 0.5523], ["Si", 0.9999, 0.3345, 0.5529], ["C", 0.1667, 0.5, 0.5383], ["C", 0.3333, 0.8333, 0.5383], ["C", 0.1667, 1.0, 0.5383], ["C", 0.3333, 0.3333, 0.5383], ["C", 0.5, 0.6667, 0.5383], ["C", 0.5, 0.1667, 0.5383], ["C", 0.6667, 0.5, 0.5383], ["C", 0.8333, 0.8333, 0.5383], ["C", 0.6667, 1.0, 0.5383], ["C", 0.8333, 0.3333, 0.5383], ["C", 0.0, 0.6667, 0.5383], ["C", 0.0, 0.1667, 0.5383], ["Si", 0.1667, 0.5, 0.4963], ["Si", 0.3333, 0.8333, 0.4963], ["Si", 0.1667, 1.0, 0.4963], ["Si", 0.3333, 0.3333, 0.4963], ["Si", 0.5, 0.6667, 0.4963], ["Si", 0.5, 0.1667, 0.4963], ["Si", 0.6667, 0.5, 0.4963], ["Si", 0.8333, 0.8333, 0.4963], ["Si", 0.6667, 1.0, 0.4963], ["Si", 0.8333, 0.3333, 0.4963], ["Si", 0.0, 0.6667, 0.4963], ["Si", 0.0, 0.1667, 0.4963], ["C", 0.1667, 0.6667, 0.4823], ["C", 0.3333, 0.0, 0.4823], ["C", 0.1667, 0.1667, 0.4823], ["C", 0.3333, 0.5, 0.4823], ["C", 0.5, 0.8333, 0.4823], ["C", 0.5, 0.3333, 0.4823], ["C", 0.6667, 0.6667, 0.4823], ["C", 0.8333, 0.0, 0.4823], ["C", 0.6667, 0.1667, 0.4823], ["C", 0.8333, 0.5, 0.4823], ["C", 0.0, 0.8333, 0.4823], ["C", 0.0, 0.3333, 0.4823], ["Si", 0.1667, 0.6667, 0.4404], ["Si", 0.3333, 0.0, 0.4404], ["Si", 0.1667, 0.1667, 0.4404], ["Si", 0.3333, 0.5, 0.4404], ["Si", 0.5, 0.8333, 0.4404], ["Si", 0.5, 0.3333, 0.4404], ["Si", 0.6667, 0.6667, 0.4404], ["Si", 0.8333, 0.0, 0.4404], ["Si", 0.6667, 0.1667, 0.4404], ["Si", 0.8333, 0.5, 0.4404], ["Si", 0.0, 0.8333, 0.4404], ["Si", 0.0, 0.3333, 0.4404], ["C", 1.0, 0.5, 0.4266], ["C", 0.1667, 0.8333, 0.4266], ["C", 0.0, 0.0, 0.4266], ["C", 0.1667, 0.3333, 0.4266], ["C", 0.3333, 0.6667, 0.4266], ["C", 0.3333, 0.1667, 0.4266], ["C", 0.5, 0.5, 0.4266], ["C", 0.6667, 0.8333, 0.4266], ["C", 0.5, 1.0, 0.4266], ["C", 0.6667, 0.3333, 0.4266], ["C", 0.8333, 0.6667, 0.4266], ["C", 0.8333, 0.1667, 0.4266], ["Si", 1.0, 0.5, 0.3845], ["Si", 0.1667, 0.8333, 0.3845], ["Si", 0.0, 0.0, 0.3845], ["Si", 0.1667, 0.3333, 0.3845], ["Si", 0.3333, 0.6667, 0.3845], ["Si", 0.3333, 0.1667, 0.3845], ["Si", 0.5, 0.5, 0.3845], ["Si", 0.6667, 0.8333, 0.3845], ["Si", 0.5, 1.0, 0.3845], ["Si", 0.6667, 0.3333, 0.3845], ["Si", 0.8333, 0.6667, 0.3845], ["Si", 0.8333, 0.1667, 0.3845], ["C", 0.1667, 0.6667, 0.3706], ["C", 0.3333, 0.0, 0.3706], ["C", 0.1667, 0.1667, 0.3706], ["C", 0.3333, 0.5, 0.3706], ["C", 0.5, 0.8333, 0.3706], ["C", 0.5, 0.3333, 0.3706], ["C", 0.6667, 0.6667, 0.3706], ["C", 0.8333, 0.0, 0.3706], ["C", 0.6667, 0.1667, 0.3706], ["C", 0.8333, 0.5, 0.3706], ["C", 0.0, 0.8333, 0.3706], ["C", 0.0, 0.3333, 0.3706], ["H", 0.1667, 0.6667, 0.3468], ["H", 0.3333, 0.0, 0.3468], ["H", 0.1667, 0.1667, 0.3468], ["H", 0.3333, 0.5, 0.3468], ["H", 0.5, 0.8333, 0.3468], ["H", 0.5, 0.3333, 0.3468], ["H", 0.6667, 0.6667, 0.3468], ["H", 0.8333, 0.0, 0.3468], ["H", 0.6667, 0.1667, 0.3468], ["H", 0.8333, 0.5, 0.3468], ["H", 0.0, 0.8333, 0.3468], ["H", 0.0, 0.3333, 0.3468], ["Si", 0.0013, 0.5003, 0.9991], ["Si", 0.1664, 0.8348, 0.9982], ["Si", 1.0, 0.0003, 0.0029], ["Si", 0.1631, 0.3293, 0.0007], ["Si", 0.3385, 0.666, 0.9974], ["Si", 0.3376, 0.1679, 0.9987], ["Si", 0.4972, 0.4985, 0.0001], ["Si", 0.6714, 0.8356, 0.0019], ["Si", 0.5013, 0.9939, 0.9996], ["Si", 0.6703, 0.332, 0.9993], ["Si", 0.8321, 0.6645, 0.9981], ["Si", 0.8349, 0.1612, 0.0025], ["C", 0.1703, 0.6687, 0.0117], ["C", 0.3349, 0.9988, 0.0129], ["C", 0.1694, 0.165, 0.0141], ["C", 0.3315, 0.4983, 0.0138], ["C", 0.502, 0.8302, 0.014], ["C", 0.503, 0.3337, 0.0134], ["C", 0.6672, 0.6655, 0.0132], ["C", 0.835, 0.9986, 0.0168], ["C", 0.6671, 0.1636, 0.0134], ["C", 0.8345, 0.5009, 0.0134], ["C", 0.999, 0.8308, 0.0132], ["C", 0.998, 0.3322, 0.0145], ["Si", 0.1678, 0.6673, 0.0548], ["Si", 0.3334, 0.9996, 0.0552], ["Si", 0.1678, 0.1667, 0.056], ["Si", 0.333, 0.5002, 0.0556], ["Si", 0.4997, 0.8324, 0.0558], ["Si", 0.5004, 0.3333, 0.0554], ["Si", 0.6668, 0.6661, 0.0556], ["Si", 0.8335, 0.9999, 0.0574], ["Si", 0.6664, 0.1663, 0.0557], ["Si", 0.8335, 0.5005, 0.0554], ["Si", 0.9998, 0.8322, 0.0556], ["Si", 0.9996, 0.3336, 0.0561], ["C", 0.1667, 0.5, 0.0697], ["C", 0.3333, 0.8333, 0.0697], ["C", 0.1667, 1.0, 0.0697], ["C", 0.3333, 0.3333, 0.0697], ["C", 0.5, 0.6667, 0.0697], ["C", 0.5, 0.1667, 0.0697], ["C", 0.6667, 0.5, 0.0697], ["C", 0.8333, 0.8333, 0.0697], ["C", 0.6667, 1.0, 0.0697], ["C", 0.8333, 0.3333, 0.0697], ["C", 0.0, 0.6667, 0.0697], ["C", 0.0, 0.1667, 0.0697], ["Si", 0.1667, 0.5, 0.1117], ["Si", 0.3333, 0.8333, 0.1117], ["Si", 0.1667, 1.0, 0.1117], ["Si", 0.3333, 0.3333, 0.1117], ["Si", 0.5, 0.6667, 0.1117], ["Si", 0.5, 0.1667, 0.1117], ["Si", 0.6667, 0.5, 0.1117], ["Si", 0.8333, 0.8333, 0.1117], ["Si", 0.6667, 1.0, 0.1117], ["Si", 0.8333, 0.3333, 0.1117], ["Si", 0.0, 0.6667, 0.1117], ["Si", 0.0, 0.1667, 0.1117], ["C", 0.1667, 0.6667, 0.1257], ["C", 0.3333, 0.0, 0.1257], ["C", 0.1667, 0.1667, 0.1257], ["C", 0.3333, 0.5, 0.1257], ["C", 0.5, 0.8333, 0.1257], ["C", 0.5, 0.3333, 0.1257], ["C", 0.6667, 0.6667, 0.1257], ["C", 0.8333, 0.0, 0.1257], ["C", 0.6667, 0.1667, 0.1257], ["C", 0.8333, 0.5, 0.1257], ["C", 0.0, 0.8333, 0.1257], ["C", 0.0, 0.3333, 0.1257], ["Si", 0.1667, 0.6667, 0.1676], ["Si", 0.3333, 0.0, 0.1676], ["Si", 0.1667, 0.1667, 0.1676], ["Si", 0.3333, 0.5, 0.1676], ["Si", 0.5, 0.8333, 0.1676], ["Si", 0.5, 0.3333, 0.1676], ["Si", 0.6667, 0.6667, 0.1676], ["Si", 0.8333, 0.0, 0.1676], ["Si", 0.6667, 0.1667, 0.1676], ["Si", 0.8333, 0.5, 0.1676], ["Si", 0.0, 0.8333, 0.1676], ["Si", 0.0, 0.3333, 0.1676], ["C", 1.0, 0.5, 0.1814], ["C", 0.1667, 0.8333, 0.1814], ["C", 0.0, 0.0, 0.1814], ["C", 0.1667, 0.3333, 0.1814], ["C", 0.3333, 0.6667, 0.1814], ["C", 0.3333, 0.1667, 0.1814], ["C", 0.5, 0.5, 0.1814], ["C", 0.6667, 0.8333, 0.1814], ["C", 0.5, 1.0, 0.1814], ["C", 0.6667, 0.3333, 0.1814], ["C", 0.8333, 0.6667, 0.1814], ["C", 0.8333, 0.1667, 0.1814], ["Si", 1.0, 0.5, 0.2234], ["Si", 0.1667, 0.8333, 0.2234], ["Si", 0.0, 0.0, 0.2234], ["Si", 0.1667, 0.3333, 0.2234], ["Si", 0.3333, 0.6667, 0.2234], ["Si", 0.3333, 0.1667, 0.2234], ["Si", 0.5, 0.5, 0.2234], ["Si", 0.6667, 0.8333, 0.2234], ["Si", 0.5, 1.0, 0.2234], ["Si", 0.6667, 0.3333, 0.2234], ["Si", 0.8333, 0.6667, 0.2234], ["Si", 0.8333, 0.1667, 0.2234], ["C", 0.1667, 0.6667, 0.2374], ["C", 0.3333, 0.0, 0.2374], ["C", 0.1667, 0.1667, 0.2374], ["C", 0.3333, 0.5, 0.2374], ["C", 0.5, 0.8333, 0.2374], ["C", 0.5, 0.3333, 0.2374], ["C", 0.6667, 0.6667, 0.2374], ["C", 0.8333, 0.0, 0.2374], ["C", 0.6667, 0.1667, 0.2374], ["C", 0.8333, 0.5, 0.2374], ["C", 0.0, 0.8333, 0.2374], ["C", 0.0, 0.3333, 0.2374], ["H", 0.1667, 0.6667, 0.2612], ["H", 0.3333, 0.0, 0.2612], ["H", 0.1667, 0.1667, 0.2612], ["H", 0.3333, 0.5, 0.2612], ["H", 0.5, 0.8333, 0.2612], ["H", 0.5, 0.3333, 0.2612], ["H", 0.6667, 0.6667, 0.2612], ["H", 0.8333, 0.0, 0.2612], ["H", 0.6667, 0.1667, 0.2612], ["H", 0.8333, 0.5, 0.2612], ["H", 0.0, 0.8333, 0.2612], ["H", 0.0, 0.3333, 0.2612], ["O", 0.2704, 0.2626, 0.7042], ["Tb", 0.1334, 0.7931, 0.8659], ["O", 0.4231, 0.3941, 0.9031], ["O", 0.0478, 0.8429, 0.7267], ["O", 0.5338, 0.182, 0.8739], ["Tb", 0.5679, 0.8651, 0.9262], ["O", 0.1988, 0.8778, 0.643], ["O", 0.1572, 0.8518, 0.9612], ["O", 0.648, 0.8536, 0.6457], ["Tb", 0.0821, 0.0895, 0.8079], ["O", 0.1124, 0.9063, 0.8251], ["O", 0.2115, 0.7137, 0.6988], ["Tb", 0.454, 0.8741, 0.6829], ["O", 0.0308, 0.3298, 0.7006], ["B", 0.627, 0.2061, 0.8973], ["O", 0.1107, 0.3734, 0.8185], ["O", 0.2531, 0.6427, 0.8614], ["B", 0.2616, 0.9822, 0.8242], ["Tb", 0.6325, 0.469, 0.9342], ["O", 0.8613, 0.4343, 0.8168], ["O", 0.3327, 0.9136, 0.8344], ["O", 0.5789, 0.5071, 0.7077], ["Tb", 0.2232, 0.5302, 0.6761], ["O", 0.3252, 0.13, 0.8213], ["Tb", 0.8545, 0.2151, 0.8081], ["O", 0.722, 0.622, 0.8952], ["O", 0.9296, 0.1894, 0.7658], ["Tb", 0.3523, 0.009, 0.9352], ["O", 0.6414, 0.2852, 0.703], ["Tb", 0.1194, 0.6856, 0.7444], ["O", 0.9708, 0.9975, 0.9662], ["O", 0.5116, 0.4011, 0.8425], ["Tb", 0.7085, 0.4502, 0.7359], ["O", 0.6393, 0.869, 0.8759], ["Tb", 0.2719, 0.5876, 0.8054], ["O", 0.4919, 0.4986, 0.9636], ["O", 0.1467, 0.3176, 0.9654], ["Tb", 0.1347, 0.3108, 0.7424], ["O", 0.8276, 0.2071, 0.8597], ["O", 0.0767, 0.3781, 0.908], ["O", 0.3368, 0.6925, 0.643], ["Tb", 0.832, 0.3406, 0.6775], ["O", 0.6687, 0.3411, 0.6449], ["B", 0.8427, 0.002, 0.9545], ["O", 0.9003, 0.53, 0.7677], ["Tb", 0.735, 0.4365, 0.8559], ["O", 0.6057, 0.5484, 0.773], ["Tb", 0.0277, 0.7279, 0.6774], ["Tb", 0.5254, 0.5973, 0.8652], ["Tb", 0.9832, 0.856, 0.9319], ["O", 0.1992, 0.9878, 0.9008], ["O", 0.3525, 0.8384, 0.8963], ["O", 0.8264, 0.6668, 0.9609], ["Tb", 0.5188, 0.6423, 0.7375], ["O", 0.612, 0.8448, 0.7685], ["O", 0.7641, 0.6758, 0.8449], ["B", 0.9846, 0.9161, 0.7389], ["O", 0.7037, 0.8683, 0.9654], ["O", 0.9617, 0.5719, 0.8723], ["Tb", 0.8854, 0.319, 0.9352], ["O", 0.001, 0.9908, 0.6449], ["O", 0.4996, 0.9751, 0.9635], ["O", 0.4044, 0.6489, 0.9011], ["O", 0.8558, 0.1811, 0.6473], ["O", 0.9958, 0.494, 0.9634], ["Tb", 0.7146, 0.7694, 0.8002], ["Tb", 0.0618, 0.164, 0.6748], ["O", 0.2391, 0.2177, 0.7709], ["Tb", 0.6563, 0.6882, 0.6725], ["O", 0.3595, 0.6678, 0.9613], ["O", 0.6222, 0.0893, 0.8086], ["O", 0.6217, 0.0948, 0.9125], ["O", 0.8382, 0.132, 0.9654], ["O", 0.4629, 0.0114, 0.6434], ["B", 0.3275, 0.0159, 0.6544], ["O", 0.0947, 0.6351, 0.8004], ["B", 0.3343, 0.7088, 0.8862], ["O", 0.8422, 0.9866, 0.9233], ["B", 0.9512, 0.5358, 0.7955], ["O", 0.7351, 0.799, 0.7145], ["O", 0.9364, 0.8376, 0.8813], ["Tb", 0.7841, 0.9924, 0.7367], ["O", 0.8542, 0.9973, 0.8223], ["Tb", 0.8848, 0.0334, 0.872], ["O", 0.6821, 0.3326, 0.9631], ["O", 0.0139, 0.524, 0.647], ["B", 0.8137, 0.7153, 0.8735], ["Tb", 0.4559, 0.332, 0.793], ["O", 0.3299, 0.1457, 0.6423], ["O", 0.4997, 0.4926, 0.6452], ["Tb", 0.5166, 0.015, 0.7647], ["Tb", 0.5582, 0.9994, 0.8522], ["O", 0.0177, 0.045, 0.7232], ["O", 0.4426, 0.6659, 0.6947], ["O", 0.3464, 0.1688, 0.9627], ["O", 0.1795, 0.3458, 0.6443], ["Tb", 0.325, 0.2114, 0.8711], ["O", 0.1136, 0.1661, 0.8568], ["O", 0.5947, 0.9972, 0.7203], ["O", 0.2687, 0.5471, 0.7568], ["O", 0.4929, 0.6644, 0.8224], ["Tb", 0.4865, 0.3178, 0.6768], ["Tb", 0.2798, 0.0858, 0.7311], ["O", 0.3333, 0.0239, 0.686], ["O", 0.5088, 0.2234, 0.7593], ["O", 0.2926, 0.906, 0.757], ["O", 0.9236, 0.8973, 0.7668], ["Tb", 0.2907, 0.4594, 0.9338], ["Tb", 0.0449, 0.4188, 0.8634], ["O", 0.9094, 0.5461, 0.7067], ["O", 0.839, 0.6785, 0.6465], ["O", 0.7234, 0.3497, 0.904]]}, "structure_after_r2scan": {"lattice_angstrom": [[9.228, 5.328, 0.0], [-9.228, 5.328, 0.0], [0.0, 0.0, 45.073]], "sites_fractional": [["Si", 0.0032, 0.5056, 0.6095], ["Si", 0.1714, 0.8402, 0.6058], ["Si", 0.9969, 0.9956, 0.6086], ["Si", 0.1688, 0.3364, 0.6076], ["Si", 0.3348, 0.6727, 0.6072], ["Si", 0.3309, 0.1656, 0.6054], ["Si", 0.4985, 0.4989, 0.6087], ["Si", 0.6625, 0.8407, 0.6095], ["Si", 0.4962, 0.0045, 0.6067], ["Si", 0.668, 0.3354, 0.6085], ["Si", 0.8343, 0.6683, 0.6092], ["Si", 0.838, 0.1684, 0.6103], ["C", 0.1667, 0.6701, 0.594], ["C", 0.3335, 0.0034, 0.5914], ["C", 0.1641, 0.1667, 0.5942], ["C", 0.3349, 0.5035, 0.5942], ["C", 0.4992, 0.8388, 0.5936], ["C", 0.4999, 0.3338, 0.5942], ["C", 0.6663, 0.6704, 0.5961], ["C", 0.8331, 0.0012, 0.5949], ["C", 0.6691, 0.1682, 0.5954], ["C", 0.8347, 0.5023, 0.5949], ["C", 0.0002, 0.8327, 0.594], ["C", 0.0014, 0.3374, 0.5951], ["Si", 0.166, 0.6667, 0.5521], ["Si", 0.3334, 0.0003, 0.5508], ["Si", 0.1656, 0.1664, 0.5522], ["Si", 0.3338, 0.5006, 0.5523], ["Si", 0.5002, 0.8345, 0.552], ["Si", 0.5001, 0.3335, 0.5522], ["Si", 0.6666, 0.6675, 0.5531], ["Si", 0.833, 0.0002, 0.5528], ["Si", 0.6676, 0.1667, 0.5528], ["Si", 0.8339, 0.5004, 0.5527], ["Si", 0.9996, 0.8328, 0.5522], ["Si", 0.9998, 0.334, 0.5528], ["C", 0.1667, 0.5, 0.5383], ["C", 0.3333, 0.8333, 0.5383], ["C", 0.1667, 1.0, 0.5383], ["C", 0.3333, 0.3333, 0.5383], ["C", 0.5, 0.6667, 0.5383], ["C", 0.5, 0.1667, 0.5383], ["C", 0.6667, 0.5, 0.5383], ["C", 0.8333, 0.8333, 0.5383], ["C", 0.6667, 1.0, 0.5383], ["C", 0.8333, 0.3333, 0.5383], ["C", 0.0, 0.6667, 0.5383], ["C", 0.0, 0.1667, 0.5383], ["Si", 0.1667, 0.5, 0.4963], ["Si", 0.3333, 0.8333, 0.4963], ["Si", 0.1667, 1.0, 0.4963], ["Si", 0.3333, 0.3333, 0.4963], ["Si", 0.5, 0.6667, 0.4963], ["Si", 0.5, 0.1667, 0.4963], ["Si", 0.6667, 0.5, 0.4963], ["Si", 0.8333, 0.8333, 0.4963], ["Si", 0.6667, 1.0, 0.4963], ["Si", 0.8333, 0.3333, 0.4963], ["Si", 0.0, 0.6667, 0.4963], ["Si", 0.0, 0.1667, 0.4963], ["C", 0.1667, 0.6667, 0.4823], ["C", 0.3333, 0.0, 0.4823], ["C", 0.1667, 0.1667, 0.4823], ["C", 0.3333, 0.5, 0.4823], ["C", 0.5, 0.8333, 0.4823], ["C", 0.5, 0.3333, 0.4823], ["C", 0.6667, 0.6667, 0.4823], ["C", 0.8333, 0.0, 0.4823], ["C", 0.6667, 0.1667, 0.4823], ["C", 0.8333, 0.5, 0.4823], ["C", 0.0, 0.8333, 0.4823], ["C", 0.0, 0.3333, 0.4823], ["Si", 0.1667, 0.6667, 0.4404], ["Si", 0.3333, 0.0, 0.4404], ["Si", 0.1667, 0.1667, 0.4404], ["Si", 0.3333, 0.5, 0.4404], ["Si", 0.5, 0.8333, 0.4404], ["Si", 0.5, 0.3333, 0.4404], ["Si", 0.6667, 0.6667, 0.4404], ["Si", 0.8333, 0.0, 0.4404], ["Si", 0.6667, 0.1667, 0.4404], ["Si", 0.8333, 0.5, 0.4404], ["Si", 0.0, 0.8333, 0.4404], ["Si", 0.0, 0.3333, 0.4404], ["C", 1.0, 0.5, 0.4266], ["C", 0.1667, 0.8333, 0.4266], ["C", 0.0, 0.0, 0.4266], ["C", 0.1667, 0.3333, 0.4266], ["C", 0.3333, 0.6667, 0.4266], ["C", 0.3333, 0.1667, 0.4266], ["C", 0.5, 0.5, 0.4266], ["C", 0.6667, 0.8333, 0.4266], ["C", 0.5, 1.0, 0.4266], ["C", 0.6667, 0.3333, 0.4266], ["C", 0.8333, 0.6667, 0.4266], ["C", 0.8333, 0.1667, 0.4266], ["Si", 1.0, 0.5, 0.3845], ["Si", 0.1667, 0.8333, 0.3845], ["Si", 0.0, 0.0, 0.3845], ["Si", 0.1667, 0.3333, 0.3845], ["Si", 0.3333, 0.6667, 0.3845], ["Si", 0.3333, 0.1667, 0.3845], ["Si", 0.5, 0.5, 0.3845], ["Si", 0.6667, 0.8333, 0.3845], ["Si", 0.5, 1.0, 0.3845], ["Si", 0.6667, 0.3333, 0.3845], ["Si", 0.8333, 0.6667, 0.3845], ["Si", 0.8333, 0.1667, 0.3845], ["C", 0.1667, 0.6667, 0.3706], ["C", 0.3333, 0.0, 0.3706], ["C", 0.1667, 0.1667, 0.3706], ["C", 0.3333, 0.5, 0.3706], ["C", 0.5, 0.8333, 0.3706], ["C", 0.5, 0.3333, 0.3706], ["C", 0.6667, 0.6667, 0.3706], ["C", 0.8333, 0.0, 0.3706], ["C", 0.6667, 0.1667, 0.3706], ["C", 0.8333, 0.5, 0.3706], ["C", 0.0, 0.8333, 0.3706], ["C", 0.0, 0.3333, 0.3706], ["H", 0.1667, 0.6667, 0.3468], ["H", 0.3333, 0.0, 0.3468], ["H", 0.1667, 0.1667, 0.3468], ["H", 0.3333, 0.5, 0.3468], ["H", 0.5, 0.8333, 0.3468], ["H", 0.5, 0.3333, 0.3468], ["H", 0.6667, 0.6667, 0.3468], ["H", 0.8333, 0.0, 0.3468], ["H", 0.6667, 0.1667, 0.3468], ["H", 0.8333, 0.5, 0.3468], ["H", 0.0, 0.8333, 0.3468], ["H", 0.0, 0.3333, 0.3468], ["Si", 0.0003, 0.5, 0.9991], ["Si", 0.1651, 0.8336, 0.9982], ["Si", 0.9983, 0.9987, 0.0028], ["Si", 0.1593, 0.3274, 0.0005], ["Si", 0.3376, 0.6645, 0.9973], ["Si", 0.3362, 0.1679, 0.9988], ["Si", 0.4963, 0.4967, 0.0001], ["Si", 0.6696, 0.8332, 0.0022], ["Si", 0.4995, 0.9921, 0.9997], ["Si", 0.6693, 0.3292, 0.9996], ["Si", 0.8299, 0.6617, 0.9985], ["Si", 0.8321, 0.1586, 0.0026], ["C", 0.1697, 0.6679, 0.0116], ["C", 0.3335, 0.9983, 0.0127], ["C", 0.1676, 0.1642, 0.0138], ["C", 0.3297, 0.496, 0.0135], ["C", 0.5006, 0.8288, 0.0141], ["C", 0.5023, 0.3324, 0.0134], ["C", 0.6655, 0.6638, 0.0133], ["C", 0.8337, 0.9969, 0.0168], ["C", 0.6652, 0.1611, 0.0136], ["C", 0.8335, 0.499, 0.0135], ["C", 0.9976, 0.8294, 0.013], ["C", 0.9956, 0.3308, 0.0144], ["Si", 0.1677, 0.6672, 0.0547], ["Si", 0.3332, 0.9995, 0.0552], ["Si", 0.1674, 0.1665, 0.0558], ["Si", 0.3325, 0.4996, 0.0554], ["Si", 0.4995, 0.832, 0.0558], ["Si", 0.5004, 0.3331, 0.0555], ["Si", 0.6664, 0.6658, 0.0557], ["Si", 0.8333, 0.9996, 0.0574], ["Si", 0.6661, 0.1658, 0.0558], ["Si", 0.8333, 0.5001, 0.0554], ["Si", 0.9995, 0.8319, 0.0556], ["Si", 0.999, 0.3332, 0.056], ["C", 0.1667, 0.5, 0.0697], ["C", 0.3333, 0.8333, 0.0697], ["C", 0.1667, 1.0, 0.0697], ["C", 0.3333, 0.3333, 0.0697], ["C", 0.5, 0.6667, 0.0697], ["C", 0.5, 0.1667, 0.0697], ["C", 0.6667, 0.5, 0.0697], ["C", 0.8333, 0.8333, 0.0697], ["C", 0.6667, 1.0, 0.0697], ["C", 0.8333, 0.3333, 0.0697], ["C", 0.0, 0.6667, 0.0697], ["C", 0.0, 0.1667, 0.0697], ["Si", 0.1667, 0.5, 0.1117], ["Si", 0.3333, 0.8333, 0.1117], ["Si", 0.1667, 1.0, 0.1117], ["Si", 0.3333, 0.3333, 0.1117], ["Si", 0.5, 0.6667, 0.1117], ["Si", 0.5, 0.1667, 0.1117], ["Si", 0.6667, 0.5, 0.1117], ["Si", 0.8333, 0.8333, 0.1117], ["Si", 0.6667, 1.0, 0.1117], ["Si", 0.8333, 0.3333, 0.1117], ["Si", 0.0, 0.6667, 0.1117], ["Si", 0.0, 0.1667, 0.1117], ["C", 0.1667, 0.6667, 0.1257], ["C", 0.3333, 0.0, 0.1257], ["C", 0.1667, 0.1667, 0.1257], ["C", 0.3333, 0.5, 0.1257], ["C", 0.5, 0.8333, 0.1257], ["C", 0.5, 0.3333, 0.1257], ["C", 0.6667, 0.6667, 0.1257], ["C", 0.8333, 0.0, 0.1257], ["C", 0.6667, 0.1667, 0.1257], ["C", 0.8333, 0.5, 0.1257], ["C", 0.0, 0.8333, 0.1257], ["C", 0.0, 0.3333, 0.1257], ["Si", 0.1667, 0.6667, 0.1676], ["Si", 0.3333, 0.0, 0.1676], ["Si", 0.1667, 0.1667, 0.1676], ["Si", 0.3333, 0.5, 0.1676], ["Si", 0.5, 0.8333, 0.1676], ["Si", 0.5, 0.3333, 0.1676], ["Si", 0.6667, 0.6667, 0.1676], ["Si", 0.8333, 0.0, 0.1676], ["Si", 0.6667, 0.1667, 0.1676], ["Si", 0.8333, 0.5, 0.1676], ["Si", 0.0, 0.8333, 0.1676], ["Si", 0.0, 0.3333, 0.1676], ["C", 1.0, 0.5, 0.1814], ["C", 0.1667, 0.8333, 0.1814], ["C", 0.0, 0.0, 0.1814], ["C", 0.1667, 0.3333, 0.1814], ["C", 0.3333, 0.6667, 0.1814], ["C", 0.3333, 0.1667, 0.1814], ["C", 0.5, 0.5, 0.1814], ["C", 0.6667, 0.8333, 0.1814], ["C", 0.5, 1.0, 0.1814], ["C", 0.6667, 0.3333, 0.1814], ["C", 0.8333, 0.6667, 0.1814], ["C", 0.8333, 0.1667, 0.1814], ["Si", 1.0, 0.5, 0.2234], ["Si", 0.1667, 0.8333, 0.2234], ["Si", 0.0, 0.0, 0.2234], ["Si", 0.1667, 0.3333, 0.2234], ["Si", 0.3333, 0.6667, 0.2234], ["Si", 0.3333, 0.1667, 0.2234], ["Si", 0.5, 0.5, 0.2234], ["Si", 0.6667, 0.8333, 0.2234], ["Si", 0.5, 1.0, 0.2234], ["Si", 0.6667, 0.3333, 0.2234], ["Si", 0.8333, 0.6667, 0.2234], ["Si", 0.8333, 0.1667, 0.2234], ["C", 0.1667, 0.6667, 0.2374], ["C", 0.3333, 0.0, 0.2374], ["C", 0.1667, 0.1667, 0.2374], ["C", 0.3333, 0.5, 0.2374], ["C", 0.5, 0.8333, 0.2374], ["C", 0.5, 0.3333, 0.2374], ["C", 0.6667, 0.6667, 0.2374], ["C", 0.8333, 0.0, 0.2374], ["C", 0.6667, 0.1667, 0.2374], ["C", 0.8333, 0.5, 0.2374], ["C", 0.0, 0.8333, 0.2374], ["C", 0.0, 0.3333, 0.2374], ["H", 0.1667, 0.6667, 0.2612], ["H", 0.3333, 0.0, 0.2612], ["H", 0.1667, 0.1667, 0.2612], ["H", 0.3333, 0.5, 0.2612], ["H", 0.5, 0.8333, 0.2612], ["H", 0.5, 0.3333, 0.2612], ["H", 0.6667, 0.6667, 0.2612], ["H", 0.8333, 0.0, 0.2612], ["H", 0.6667, 0.1667, 0.2612], ["H", 0.8333, 0.5, 0.2612], ["H", 0.0, 0.8333, 0.2612], ["H", 0.0, 0.3333, 0.2612], ["O", 0.2712, 0.2585, 0.7046], ["Tb", 0.1324, 0.7876, 0.8663], ["O", 0.4226, 0.3843, 0.9032], ["O", 0.0465, 0.8271, 0.7261], ["O", 0.54, 0.1818, 0.8717], ["Tb", 0.5589, 0.8559, 0.9273], ["O", 0.1984, 0.8718, 0.6427], ["O", 0.1568, 0.8518, 0.9612], ["O", 0.6435, 0.8474, 0.6456], ["Tb", 0.0775, 0.0789, 0.8065], ["O", 0.1105, 0.8974, 0.8247], ["O", 0.2134, 0.7047, 0.698], ["Tb", 0.4533, 0.8653, 0.6815], ["O", 0.0266, 0.3165, 0.7009], ["B", 0.6251, 0.1968, 0.8963], ["O", 0.1091, 0.3726, 0.8174], ["O", 0.2548, 0.6301, 0.8609], ["B", 0.2597, 0.9708, 0.8235], ["Tb", 0.6312, 0.4597, 0.9347], ["O", 0.8556, 0.4233, 0.8182], ["O", 0.3296, 0.8998, 0.8333], ["O", 0.5829, 0.499, 0.7073], ["Tb", 0.226, 0.5209, 0.6759], ["O", 0.3259, 0.1185, 0.8205], ["Tb", 0.8518, 0.2057, 0.8077], ["O", 0.7202, 0.6101, 0.8948], ["O", 0.939, 0.1671, 0.7677], ["Tb", 0.3515, 0.012, 0.9356], ["O", 0.6416, 0.2742, 0.7027], ["Tb", 0.1161, 0.6658, 0.7433], ["O", 0.9682, 0.9944, 0.966], ["O", 0.5053, 0.395, 0.842], ["Tb", 0.7106, 0.4373, 0.736], ["O", 0.6354, 0.8556, 0.8756], ["Tb", 0.2707, 0.5895, 0.8054], ["O", 0.4921, 0.4956, 0.9636], ["O", 0.135, 0.3146, 0.9652], ["Tb", 0.1366, 0.3053, 0.7427], ["O", 0.8221, 0.193, 0.8593], ["O", 0.0792, 0.3679, 0.9069], ["O", 0.3349, 0.6846, 0.6429], ["Tb", 0.8342, 0.3332, 0.6767], ["O", 0.6693, 0.3371, 0.6446], ["B", 0.8386, 0.9969, 0.9546], ["O", 0.9031, 0.4785, 0.7671], ["Tb", 0.7282, 0.4287, 0.8567], ["O", 0.6123, 0.5382, 0.7725], ["Tb", 0.0284, 0.7219, 0.6769], ["Tb", 0.5226, 0.5947, 0.8649], ["Tb", 0.9772, 0.8471, 0.9326], ["O", 0.2008, 0.9852, 0.8995], ["O", 0.3406, 0.8239, 0.8961], ["O", 0.8228, 0.66, 0.9612], ["Tb", 0.5215, 0.6323, 0.7372], ["O", 0.6151, 0.8361, 0.7675], ["O", 0.7627, 0.6684, 0.8451], ["B", 0.9841, 0.9006, 0.7384], ["O", 0.7013, 0.8632, 0.9655], ["O", 0.96, 0.5652, 0.873], ["Tb", 0.8953, 0.3167, 0.9359], ["O", 0.9948, 0.9817, 0.6445], ["O", 0.4959, 0.9716, 0.9636], ["O", 0.4013, 0.6408, 0.9018], ["O", 0.8552, 0.1753, 0.6465], ["O", 0.9978, 0.4973, 0.9632], ["Tb", 0.7161, 0.7599, 0.8001], ["Tb", 0.0656, 0.1564, 0.6746], ["O", 0.2429, 0.2112, 0.7703], ["Tb", 0.6587, 0.682, 0.6715], ["O", 0.3603, 0.6654, 0.9612], ["O", 0.6196, 0.0757, 0.8077], ["O", 0.6046, 0.0776, 0.9108], ["O", 0.8318, 0.1258, 0.9655], ["O", 0.4617, 0.0087, 0.6431], ["B", 0.3253, 0.0099, 0.654], ["O", 0.0843, 0.6266, 0.8008], ["B", 0.329, 0.697, 0.8864], ["O", 0.8381, 0.9821, 0.9232], ["B", 0.9479, 0.5137, 0.7957], ["O", 0.7395, 0.7885, 0.7144], ["O", 0.9345, 0.8289, 0.8817], ["Tb", 0.7873, 0.9838, 0.7362], ["O", 0.8498, 0.986, 0.8224], ["Tb", 0.8845, 0.0248, 0.8721], ["O", 0.681, 0.3254, 0.9634], ["O", 0.0132, 0.5194, 0.6467], ["B", 0.8122, 0.7065, 0.8737], ["Tb", 0.4568, 0.3207, 0.7925], ["O", 0.3246, 0.1392, 0.6423], ["O", 0.4964, 0.4861, 0.6451], ["Tb", 0.5147, 0.0008, 0.7636], ["Tb", 0.5571, 0.9894, 0.852], ["O", 0.0219, 0.0315, 0.7229], ["O", 0.4459, 0.6576, 0.6942], ["O", 0.3448, 0.1729, 0.9625], ["O", 0.1774, 0.338, 0.644], ["Tb", 0.3226, 0.2036, 0.8703], ["O", 0.1108, 0.1582, 0.8549], ["O", 0.5972, 0.987, 0.7192], ["O", 0.2669, 0.5435, 0.7563], ["O", 0.4942, 0.662, 0.8213], ["Tb", 0.4874, 0.3095, 0.6766], ["Tb", 0.2765, 0.0741, 0.7311], ["O", 0.3306, 0.0169, 0.6857], ["O", 0.5052, 0.2087, 0.7581], ["O", 0.2902, 0.889, 0.7564], ["O", 0.9234, 0.8814, 0.7663], ["Tb", 0.292, 0.4514, 0.9342], ["Tb", 0.0393, 0.4108, 0.8627], ["O", 0.9127, 0.538, 0.7071], ["O", 0.8404, 0.6717, 0.6459], ["O", 0.7251, 0.3369, 0.9043]]}, "definitions": "The barrier for holes is the channel's valence edge less the insulator's, and that for electrons is the insulator's conduction edge less the channel's. By our own rule, the glass's valence edge passes over one filled level for every 20 anions, which in oxides usually puts it 0.2 to 0.7 eV under the highest, and with nitrogen can put it further. Its conduction edge passes over up to as many empty levels that are spread over fewer than ten atoms.", "run_times": ["r²SCAN and HSE06 on the channel's crystal in our DFT code (8 atoms): 8 s on 16 vCPUs (Intel Xeon).", "melt, quench and vibrations of the glass with PET-MAD, 6 runs (100 atoms): 1,141 to 2,041 s each on 4 vCPUs (AMD EPYC, Intel Xeon).", "r²SCAN relaxation of the glass in our DFT code, 6 runs (100 atoms): 145 to 652 s each on 16 vCPUs (AMD EPYC).", "levels of the glass in our DFT code, once with HSE06 and twice with dielectric-dependent PBE0, 6 runs (100 atoms): 186 to 471 s each on 16 vCPUs (AMD EPYC, Intel Xeon).", "melt and quench of the insulator on the channel with PET-MAD, 10 runs (280 atoms): 829 to 5,136 s each on 16 vCPUs (AMD EPYC, Intel Xeon).", "r²SCAN relaxation of the stack in our DFT code, 10 runs (376 atoms): 219 to 445 s each on 16 vCPUs (AMD EPYC)."]}